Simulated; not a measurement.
{"title": "S in place of As, by its depth in GaAs(001)-β2(2×4)", "sort": "surface segregation", "process": "epitaxy on GaAs from the vapour, or its doping, pretreatment or contamination", "equation": "S (deep) + As (shallow) → S (shallow) + As (deep)", "surface": "GaAs(001)-β2(2×4): two As dimers on top and one in a trench. It is clean.", "series": [{"series": "surface segregation, as the dopant changes (its sublattice: anion sites; crystal: GaAs; face: (001)-β2(2×4); cover: none)", "what_changes": "the dopant", "here": "S"}, {"series": "surface segregation, as the face changes (dopant: S; its sublattice: anion sites; crystal: GaAs; cover: none)", "what_changes": "the face", "here": "(001)-β2(2×4)"}], "method": {"slab": "The slab has 11 atomic layers, and was built at the bulk's r²SCAN+rVV10 lattice constants. Its lowest two layers are held, as is the underside's ending of H on three dangling bonds in four. The top's reconstruction and cover were chosen, and weren't tested against others. The dopant was relaxed from the lattice's sites, and from those with four neighbours in the lattice also with one bond stretched. No other form, such as an interstitial, was searched for. For this record DFT relaxed all but the 56 held atoms of the slab's 188 (Ga₇₆As₈₇H₂₄S), in a periodic cell of 15.97 by 15.97 Å at 90° (2.55 nm²) that is 27.5 Å high.", "dft": "Plane-wave PAW DFT in our DFT code, with a cutoff of 510 eV (around which the plane waves fade out), the single k-point (0.25, 0.25), Gaussian smearing of 0.02 eV and a dipole correction. Structures were converged on r²SCAN+rVV10's own forces, to 0.03 eV/Å unless a doubt says otherwise, by our optimiser, in which a learned potential only chooses the next point. Each energy is then a single point with a search for lower electronic states, magnetic ones included. The values in HSE06-D3(BJ), rev-vdW-DF2 and RPBE are such single points on r²SCAN+rVV10's structures, and not those methods' own minima or saddles. RPBE has no dispersion term, so can put a state that dispersion binds, as it does a large adsorbed molecule, far too high.", "search": "Each slab was relaxed by DFT from the built lattice, with no search for rebuilt forms, so a lower form may exist.", "warnings": "The optimiser's points go through the program's interface for dynamics, which can warn of a trajectory's energy whenever the search jumps to an unrelated structure. A real change of electronic state at a given structure shows against its single point, and is then listed as a doubt."}, "known_errors": ["This sort of step missed our check against measurements. Against 6 measured segregation enthalpies on Si(001) and Ge(001), r²SCAN+rVV10 was off by 0.29 eV on average (53% of their mean size), and too low in 4. On the same structures the error was 0.30 eV (53%) in HSE06-D3(BJ), 0.26 eV (47%) in rev-vdW-DF2, 0.28 eV (51%) in RPBE. Of 9 differences over 0.3 eV between those cases, r²SCAN+rVV10 had the right sign in 8, and was off by 0.39 eV (72%) on average. The references are all one laboratory's, from growth that may not have reached equilibrium, and no compound was checked.", "On our structures, mostly of non-metals, VASP's single points repeated 133 of r²SCAN+rVV10's barriers to 0.008 eV on average (1% of their mean size), and 159 reaction energies to 0.012 eV (1%). A finer k-mesh moved such values by under 0.01 eV on average (under 1%), and by 0.17 eV at most.", "Segregation energies can depend more on the k-mesh than that average, where the dopant gives a carrier. A dopant can also give its carrier to the surface's own states, and its energy then needn't have levelled off by the deep reference's layer.", "Energies are electronic ones, extrapolated to no smearing, with no zero-point, thermal or entropy terms and no spin–orbit coupling. They hold for this slab and coverage, and the slab's size wasn't varied for this case."], "doubts": ["Some of these results are doubtful; see the notes after them."], "values": [{"quantity": "segregation energy to the top atomic layer", "definition": "The neutral slab's energy with the S atom there, less that with it in the seventh atomic layer, so it's negative where the shallower site is favoured. There is one S atom to 255 Å² of the face, so neither state is the dilute bulk's. Where a layer has several such sites, the lowest counts.", "eV": {"r²SCAN+rVV10": -0.44, "HSE06-D3(BJ)": -0.58, "rev-vdW-DF2": -0.28, "RPBE": -0.22}, "agreement": "The slab's 3 methods with dispersion agree on the sign, and span 0.30 eV, or 68% of r²SCAN+rVV10's value. RPBE, without dispersion, has the same sign as r²SCAN+rVV10."}, {"quantity": "segregation energy to the third atomic layer (a fourfold site)", "definition": "As for the value before, at this site.", "eV": {"r²SCAN+rVV10": -0.47, "HSE06-D3(BJ)": -0.52, "rev-vdW-DF2": -0.4, "RPBE": -0.36}, "agreement": "The slab's 3 methods with dispersion agree on the sign, and span 0.12 eV, or 26% of r²SCAN+rVV10's value. RPBE, without dispersion, has the same sign as r²SCAN+rVV10."}, {"quantity": "segregation energy to the third atomic layer (a threefold site next to one anion)", "definition": "As for the value before, at this site.", "eV": {"r²SCAN+rVV10": -0.96, "HSE06-D3(BJ)": -1.09, "rev-vdW-DF2": -0.59, "RPBE": -0.62}, "agreement": "The slab's 3 methods with dispersion agree on the sign, and span 0.50 eV, or 52% of r²SCAN+rVV10's value. RPBE, without dispersion, has the same sign as r²SCAN+rVV10."}, {"quantity": "segregation energy to the fifth atomic layer", "definition": "As for the value before, at this site.", "eV": {"r²SCAN+rVV10": -0.25, "HSE06-D3(BJ)": -0.27, "rev-vdW-DF2": -0.22, "RPBE": -0.22}, "agreement": "The slab's 3 methods with dispersion agree on the sign, and span 0.05 eV, or 20% of r²SCAN+rVV10's value. RPBE, without dispersion, has the same sign as r²SCAN+rVV10."}], "states": {"about": "All of these are r²SCAN+rVV10's, unless a key names another method. An atom's number is its place in the cell, and a bonded neighbour is any atom within about 1.3 times the sum of the covalent radii, which at a saddle can be a mere contact. Bader's charges are left out where their basins were doubtful, and on a slab with covalent bonds between like atoms, where their signs can mislead. Löwdin's are on another scale, and are too positive by the electrons that their orbitals miss, as their mean shows. Atoms' moments are Hirshfeld's. A slab's gap and edges are those of the whole thin slab at its k-points, surface states and underside included, so they aren't the material's own. Those points omit Γ, so they can overstate even the slab's gap, and serve only to compare states. The dipole is the whole cell's, and is positive where its positive end is on top.", "each": [{"state": "S in the top atomic layer", "formula": "Ga₇₆As₈₇H₂₄S", "forms_relaxed_by_dft": 2, "bonded_neighbours_Å": {"S4": "As6 2.34, Ga13 2.40, Ga14 2.43"}, "loewdin_charges_e": {"S4": -0.11, "mean of all atoms": 0.03}, "moments_muB": {"cell": 1.0, "Ga14": 0.49}, "gap_eV": {"r²SCAN+rVV10": 0.89, "HSE06-D3(BJ)": 1.18}, "band_edges_from_the_vacuum_eV": {"r²SCAN+rVV10": {"highest_filled": -4.94, "lowest_empty": -4.05}, "HSE06-D3(BJ)": {"highest_filled": -5.03, "lowest_empty": -3.85}}, "dipole_e_Å": -0.76, "positions_Å": "S4 7.96 6.83 20.90; As6 7.98 9.15 21.19; Ga13 6.01 6.23 19.63; Ga14 10.00 6.14 19.78"}, {"state": "S in the third atomic layer (a fourfold site)", "formula": "Ga₇₆As₈₇H₂₄S", "forms_relaxed_by_dft": 8, "bonded_neighbours_Å": {"S30": "Ga46 2.41, Ga47 2.43, Ga16 2.44, Ga13 2.46"}, "loewdin_charges_e": {"S30": -0.1, "mean of all atoms": 0.03}, "moments_muB": {"cell": 1.0, "Ga14": 0.46}, "gap_eV": {"r²SCAN+rVV10": 0.71, "HSE06-D3(BJ)": 0.94}, "band_edges_from_the_vacuum_eV": {"r²SCAN+rVV10": {"highest_filled": -4.57, "lowest_empty": -3.87}, "HSE06-D3(BJ)": {"highest_filled": -4.6, "lowest_empty": -3.66}}, "dipole_e_Å": -0.9, "positions_Å": "Ga13 6.12 6.20 19.72; Ga16 6.07 9.79 19.71; S30 6.07 8.00 18.05; Ga46 4.05 7.99 16.73; Ga47 8.12 7.97 16.75"}, {"state": "S in the third atomic layer (a threefold site next to one anion)", "formula": "Ga₇₆As₈₇H₂₄S", "forms_relaxed_by_dft": 2, "bonded_neighbours_Å": {"S32": "Ga48 2.25, Ga45 2.25"}, "loewdin_charges_e": {"S32": -0.3, "mean of all atoms": 0.03}, "moments_muB": {"cell": 1.0, "As36": 0.75}, "gap_eV": {"r²SCAN+rVV10": 1.04, "HSE06-D3(BJ)": 1.53}, "band_edges_from_the_vacuum_eV": {"r²SCAN+rVV10": {"highest_filled": -5.38, "lowest_empty": -4.34}, "HSE06-D3(BJ)": {"highest_filled": -5.59, "lowest_empty": -4.06}}, "dipole_e_Å": -0.85, "positions_Å": "S32 14.06 8.01 18.23; Ga45 15.80 7.99 16.81; Ga48 12.31 7.99 16.82"}, {"state": "S in the fifth atomic layer", "formula": "Ga₇₆As₈₇H₂₄S", "forms_relaxed_by_dft": 8, "bonded_neighbours_Å": {"S64": "Ga79 2.41, Ga48 2.43, Ga80 2.46, Ga52 2.50"}, "loewdin_charges_e": {"S64": -0.09, "mean of all atoms": 0.03}, "moments_muB": {"cell": 1.0, "Ga20": 0.44}, "gap_eV": {"r²SCAN+rVV10": 0.65, "HSE06-D3(BJ)": 0.89}, "band_edges_from_the_vacuum_eV": {"r²SCAN+rVV10": {"highest_filled": -4.61, "lowest_empty": -3.95}, "HSE06-D3(BJ)": {"highest_filled": -4.64, "lowest_empty": -3.75}}, "dipole_e_Å": -1.13, "positions_Å": "Ga48 12.27 8.09 16.79; Ga52 12.14 11.87 17.01; S64 12.02 10.02 15.33; Ga79 10.02 10.00 13.99; Ga80 14.08 10.03 13.99"}, {"state": "S in the seventh atomic layer", "formula": "Ga₇₆As₈₇H₂₄S", "forms_relaxed_by_dft": 12, "bonded_neighbours_Å": {"S91": "Ga107 2.44, Ga108 2.45, Ga71 2.46, Ga75 2.50"}, "loewdin_charges_e": {"S91": -0.09, "mean of all atoms": 0.03}, "moments_muB": {"cell": 1.0, "Ga20": 0.44}, "gap_eV": {"r²SCAN+rVV10": 0.64, "HSE06-D3(BJ)": 0.86}, "band_edges_from_the_vacuum_eV": {"r²SCAN+rVV10": {"highest_filled": -4.59, "lowest_empty": -3.95}, "HSE06-D3(BJ)": {"highest_filled": -4.61, "lowest_empty": -3.74}}, "dipole_e_Å": -1.32, "positions_Å": "Ga71 10.03 2.00 14.01; Ga75 10.12 6.01 14.14; S91 10.09 4.02 12.62; Ga107 8.08 4.00 11.23; Ga108 12.06 4.00 11.16"}]}, "notes_on_the_results": {"doubts": ["As DFT relaxed the state “S in the third atomic layer (a threefold site next to one anion)”, S32–As36 parted.", "The slab is bonded otherwise in the state “S in the third atomic layer (a threefold site next to one anion)” than in “S in the seventh atomic layer” (S32–As36 parted), so the energy between them includes that rebuilding.", "In the deep reference an unpaired carrier is trapped on Ga20, 9.3 Å from the dopant. So that is no neutral dopant in the bulk, and each value depends on the reference's depth, through the two charges' attraction."]}, "run_times": ["r²SCAN+rVV10 relaxation in our DFT code, with the learned potential PET-MAD choosing the steps, 32 runs (188 atoms): 1,415 to 5,309 s each on 32 vCPUs (AMD EPYC, Intel Xeon).", "r²SCAN+rVV10 single point in our DFT code, with a search for lower electronic states, 32 runs (188 atoms): 278 to 928 s each on 32 vCPUs (AMD EPYC, Intel Xeon).", "rev-vdW-DF2 single point in our DFT code, with a search for lower electronic states, 5 runs (188 atoms): 233 to 329 s each on 32 vCPUs (AMD EPYC, Intel Xeon).", "RPBE single point in our DFT code, with a search for lower electronic states, 5 runs (188 atoms): 299 to 487 s each on 32 vCPUs (AMD EPYC, AMD EPYC 9755).", "HSE06-D3(BJ) single point in our DFT code, with a search for lower electronic states, 5 runs (188 atoms): 57 to 71 s each on one H100."]}